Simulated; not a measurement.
{"what": "The least recoil energy that knocks MoF off a surface, as in sputtering and in the ion step of plasma atomic layer etching", "surface": "bare Mo(100), then modified (added F: 6 in the cell, or 7.6 per nm²)", "kick": "It's given to the group MoF, led by its Mo, with ligands that it shared with its neighbours, along the outward normal. All its atoms get the same velocity, whereas a real collision usually hits one. Of a recoil of the Mo alone, only 83% would be the motion of the group as a whole, so its threshold could be quite different.", "series": "Other records change the material, its ending, the modifier, its coverage, the kicked atoms or the angle.", "method": "Born–Oppenheimer molecular dynamics in plane-wave PAW DFT, with r²SCAN in VASP, a cutoff of 400 eV and no dipole correction. It has a shifted 2×2 mesh, Gaussian smearing of 0.2 eV, whose free energy it follows, and the PAW files F and Mo.", "search": "The kicked atoms are given one common velocity, and the rest start still, at 0 K. Velocity Verlet moves them on VASP's forces, with no thermostat and a time step that keeps each move under about 0.1 Å. As bonds stretch, the electrons are solved again from spin-polarised starts, and a lower state is taken. A trial near the threshold then goes back to about where that state became the lower. The energy that it still gains is added to the outward motion of the kicked atoms and their ligands. A trial ends once the leading atom has turned back, or has come clear, with whatever it carries, by 2.5 Å more than the covalent radii's sum and at least 4 Å, or by 0.8 Å less once it's over the whole slab and pulled by under 0.2 eV/Å. One that does neither in 1.6 ps or 700 steps, or that nears the slab's next image, counts as not leaving. One that is clear counts as leaving if it has energy to spare. That is its kinetic energy along the normal, less the binding that remains and the numerical drift of the total energy, of which a hot molecule, or one with atoms that weren't kicked, is charged only its rise's share. The binding comes from the slab and the fragment calculated apart, each neutral and as it stands. Kicks are tried until one that takes it off and one that doesn't lie within 6%. That assumes that a stronger kick never does less, which can fail where the atom runs into others or can take them with it. Where that seemed likely, a weaker kick was tried too.", "limits": "This is one site and one direction, and counts only the first flight. What leaves is taken to be neutral, and the electrons stay in their lowest state that was found. Their total spin is free to change, which a real flight may be too quick for, and would then cost more. There are no vibrations, which would spread the threshold, and no spin–orbit coupling, which would lower it for a heavy open-shell atom. It isn't the ion energy at which sputtering begins, since an ion passes on only part of its energy, and that has to be turned outwards.", "check_against_measurements": "Three thresholds in r²SCAN were checked against electron-beam damage. A threshold's largest part is the energy to free an atom, which was checked by 24 elements' cohesive energies, without zero-point or spin–orbit terms. In r²SCAN those are a mean of 0.36 eV (6%) off, and the differences between elements 0.51 eV (25%), of which 94% have the right sign. The three thresholds meet the marks that were set beforehand, but those differences miss theirs, of 20%, so a comparison between elemental solids is rough. Mo's own cohesive energy is 5.70 eV, 16.5% under the measured one (Kittel, 2005). Its bonds to other elements weren't checked.", "slab": "Mo₅₆F₆, over 79 Å². The slab was cut from the bulk crystal, with 7 atomic layers. The lowest 2 are held at the bulk's places. The modified layer is the lowest, in r²SCAN+rVV10 in our DFT code, of those that learned potentials proposed after 7,139 trial structures. A plasma leaves a layer that is less ordered, and often thicker. Its lattice is r²SCAN+rVV10's, from our DFT code. Its free atoms were relaxed in r²SCAN in VASP, to a largest force of 0.02 eV/Å.", "threshold_in_r²SCAN": {"eV": 8.41, "between_eV": [8.253, 8.575], "found": "as the middle of those two kicks, to within 1.9%", "the_Mo_leaves_just_above_it_as": "MoF", "ratio_to_the_frozen_removal_energy": 1.08}, "the_kicked_atoms": {"about": "In r²SCAN, before the kick. Bonds are judged by distance, up to 1.25 times the covalent radii's sum, but none is counted between a compound's cations, and only one for an H on a non-metal. Bader's charges scatter by about 0.1 e between like atoms.", "kicked_mass_Da": 114.9, "depth_of_the_Mo_under_the_highest_atom_Å": 1.52, "bonds_to_the_rest_Å": {"Mo–Mo": [2.6, 2.71, 2.73, 2.82, 2.9, 2.91, 3.0, 3.15, 3.38], "Mo–F": [2.18], "F–Mo": [2.1]}, "bonds_within_the_group_Å": {"Mo–F": [2.1]}, "in_the_way": "Going straight, a kicked Mo would pass 1.58 Å from F 61. They're 2.18 Å apart at rest, and their covalent radii sum to 2.11. So it probably has to squeeze past, and the threshold may not be a measure of its bonds alone.", "Bader_charges_e": {"the_kicked_Mo": 0.56, "the_whole_group": -0.08, "mean_of_the_atoms_that_hold_it": {"F": -0.67, "Mo": 0.21}}}, "frozen_removal_energy": {"about": "The energy to take the kicked atoms far away with every atom frozen, theirs and the slab's, as single points on the r²SCAN structure. The slab and the free atoms are each neutral, and each the lowest that a few starting spins led to. The other methods start from r²SCAN's electronic states, and only rVV10 has long-range dispersion. Nothing relaxes, so it's more than a desorption energy.", "eV": {"r²SCAN": 7.8, "r²SCAN+rVV10": 8.28, "PBEsol": 9.18, "RPBE": 6.94}, "the_methods": "agree that it costs energy", "spread_eV": 2.24, "spread_%_of_r²SCAN's": 28.7, "moments_in_r²SCAN_μB": {"free MoF": 5, "the slab that is left": 0.07}}, "trials_in_r²SCAN": [{"kick_eV": 8.253, "outcome": "the Mo turned back", "after_fs": 461, "steps_calculated": 146, "highest_rise_of_the_group's_centre_Å": 4.74, "gained_by_changes_of_spin_state_eV": 0.01, "drift_of_the_total_energy_%_of_the_kick": -0.2}, {"kick_eV": 8.575, "outcome": "MoF leaves", "after_fs": 284, "steps_calculated": 92, "highest_rise_of_the_group's_centre_Å": 4.92, "kinetic_energy_along_the_normal_eV": 0.62, "binding_that_remains_eV": 0.26, "spare_eV": 0.41, "gained_by_changes_of_spin_state_eV": 0.02, "drift_of_the_total_energy_%_of_the_kick": -0.6}, {"kick_eV": 8.91, "outcome": "MoF leaves", "after_fs": 211, "steps_calculated": 74, "highest_rise_of_the_group's_centre_Å": 4.36, "kinetic_energy_along_the_normal_eV": 1.17, "binding_that_remains_eV": 0.26, "spare_eV": 0.95, "drift_of_the_total_energy_%_of_the_kick": -0.4}, {"kick_eV": 9.619, "outcome": "MoF leaves", "after_fs": 188, "steps_calculated": 68, "highest_rise_of_the_group's_centre_Å": 4.45, "kinetic_energy_along_the_normal_eV": 1.9, "binding_that_remains_eV": 0.36, "spare_eV": 1.58, "gained_by_changes_of_spin_state_eV": 0.02, "drift_of_the_total_energy_%_of_the_kick": -0.4}, {"kick_eV": 11.21, "outcome": "MoF leaves", "after_fs": 137, "steps_calculated": 51, "highest_rise_of_the_group's_centre_Å": 4.06, "kinetic_energy_along_the_normal_eV": 3.5, "binding_that_remains_eV": 0.25, "spare_eV": 3.27, "gained_by_changes_of_spin_state_eV": 0.03, "drift_of_the_total_energy_%_of_the_kick": -0.2}], "the_slowest_flight_that_left": {"about": "In r²SCAN, after the kick of 8.575 eV. The rise, the kinetic energy and the pull are along the normal, for the centre of mass of the kicked atoms with any ligands that hung on them, less any that have broken away. Their moment is that within the PAW spheres, which hold only part of it.", "columns": ["fs", "rise_Å", "kinetic_energy_eV", "the_cell's_potential_energy_eV", "pull_back_eV_per_Å", "moment_μB"], "rows": [[15.12, 0.55, 6.57, 1.75, 5.62, 1.57], [32.21, 1.06, 4.32, 3.15, 2.99, 2.79], [51.55, 1.54, 3.26, 4.69, 1.74, 3.34], [74.42, 2.04, 2.46, 5.34, 1.48, 3.7], [100.57, 2.53, 1.85, 5.95, 1.06, 3.76], [129.99, 3.02, 1.42, 6.44, 0.71, 3.9], [165.95, 3.54, 1.13, 6.54, 0.43, 3.93], [201.91, 4.01, 0.88, 7.09, 0.48, 3.91], [244.41, 4.5, 0.75, 6.85, 0.26, 3.98]], "hardest_pull_eV_per_Å": 5.85, "at_a_rise_of_Å": 0.46, "as_MoF_comes_clear": {"angle_from_the_normal_deg": 15, "kinetic_energy_of_its_sideways_motion_eV": 0.05, "kinetic_energy_of_its_rotation_and_vibration_eV": 0.03, "kinetic_energy_of_the_slab_eV": 0.88, "largest_move_of_an_atom_of_the_slab_Å": 0.58}}, "tests_of_the_method": {"The frozen removal energy in r²SCAN on a shifted 4×4 mesh": {"eV": 7.83, "difference_eV": 0.04, "difference_%": 0.4}}, "structure": {"about": "In Å, with atoms counted from 0.", "cell": [[8.893, 0.0, 0.0], [0.0, 8.893, 0.0], [0.0, 0.0, 24.9]], "symbols": ["Mo", "Mo", "Mo", "Mo", "Mo", "Mo", "Mo", "Mo", "Mo", "Mo", "Mo", "Mo", "Mo", "Mo", "Mo", "Mo", "Mo", "Mo", "Mo", "Mo", "Mo", "Mo", "Mo", "Mo", "Mo", "Mo", "Mo", "Mo", "Mo", "Mo", "Mo", "Mo", "Mo", "Mo", "Mo", "Mo", "F", "Mo", "Mo", "Mo", "Mo", "Mo", "Mo", "Mo", "Mo", "Mo", "Mo", "Mo", "Mo", "Mo", "Mo", "Mo", "Mo", "Mo", "Mo", "Mo", "Mo", "F", "F", "F", "F", "F"], "positions": [[0.0, 2.223, 2.0], [2.223, 4.446, 2.0], [0.0, 6.67, 2.0], [2.223, 0.0, 2.0], [4.446, 2.223, 2.0], [6.67, 4.446, 2.0], [4.446, 6.67, 2.0], [6.67, 0.0, 2.0], [0.0, 0.0, 3.572], [2.223, 2.223, 3.572], [0.0, 4.446, 3.572], [2.223, 6.67, 3.572], [4.446, 0.0, 3.572], [6.67, 2.223, 3.572], [4.446, 4.446, 3.572], [6.67, 6.67, 3.572], [-0.002, 6.666, 5.11], [2.223, -0.001, 5.12], [4.447, 6.671, 5.12], [6.671, 0.003, 5.11], [-0.004, 4.441, 6.721], [2.223, 6.666, 6.704], [4.447, 4.45, 6.704], [6.673, 6.674, 6.721], [0.001, 2.208, 8.232], [2.216, 4.429, 8.246], [4.453, 2.24, 8.246], [6.668, 4.461, 8.232], [-0.011, -0.048, 9.865], [2.218, 2.199, 9.83], [4.451, 0.025, 9.831], [6.68, 2.271, 9.865], [0.158, 6.302, 11.313], [2.364, -0.035, 11.389], [4.305, 6.705, 11.39], [6.511, 0.368, 11.314], [1.237, 5.513, 12.895], [-0.002, 11.113, 5.11], [2.223, 4.445, 5.12], [4.447, 11.117, 5.12], [6.671, 4.449, 5.11], [-0.004, 8.888, 6.721], [2.223, 11.113, 6.705], [4.447, 8.896, 6.704], [6.673, 11.12, 6.721], [0.001, 6.654, 8.232], [2.216, 8.876, 8.246], [4.453, 6.686, 8.246], [6.668, 8.908, 8.233], [-0.011, 4.399, 9.865], [2.218, 6.645, 9.83], [4.451, 4.471, 9.831], [6.68, 6.717, 9.865], [0.158, 10.748, 11.313], [2.364, 4.411, 11.389], [4.305, 11.151, 11.39], [6.51, 4.814, 11.314], [-3.457, 10.051, 12.897], [3.334, 3.335, 12.909], [5.435, 5.605, 12.897], [3.335, 7.782, 12.909], [1.236, 9.959, 12.895]], "held_atoms": [0, 1, 2, 3, 4, 5, 6, 7, 8, 9, 10, 11, 12, 13, 14, 15], "kicked_atoms": [33, 60], "direction_of_the_kick": [0, 0, 1], "moves_of_over_0.2_Å_by_the_end_of_the_trial_at_8.575_eV": {"Mo 33": [0.12, 0.01, 4.93], "Mo 34": [0.46, -0.06, -0.01], "Mo 35": [-0.34, -0.16, 0.05], "Mo 56": [0.09, -0.46, -0.01], "F 58": [0.11, 0.22, 0.02], "F 59": [0.27, -0.13, 0.0], "F 60": [0.25, 0.34, 4.87], "F 61": [-0.37, 0.36, 0.27]}}, "run_times": ["r²SCAN relaxation in VASP (62 atoms): 1,367 s on 32 vCPUs (AMD EPYC).", "single point in VASP (r²SCAN), 8 runs (60 to 62 atoms): 173 to 1,493 s each on 32 vCPUs (AMD EPYC).", "single points of a free atom or molecule in VASP, in several spin states (r²SCAN), 5 runs (2 atoms): 261 to 452 s each on 16 vCPUs (AMD EPYC, Intel Xeon).", "a leg of a r²SCAN trajectory in VASP, 17 runs (62 atoms): 2,094 to 9,255 s each on 32 vCPUs (AMD EPYC, Intel Xeon).", "single points in VASP (r²SCAN, r²SCAN+rVV10, PBEsol, RPBE), 2 runs (60 to 62 atoms): 249 to 424 s each on 32 vCPUs (AMD EPYC).", "single points of a free atom or molecule in VASP, in several spin states (r²SCAN, r²SCAN+rVV10, PBEsol, RPBE) (2 atoms): 346 s on 16 vCPUs (Intel Xeon).", "r²SCAN single point in VASP, with Bader's charges by critic2 (62 atoms): 322 s on 32 vCPUs (AMD EPYC)."]}